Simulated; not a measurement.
{"formula": "Sr3Ca5Te8", "space_group": "R-3m", "property": "lattice thermal conductivity", "of": {"temperature_K": 300}, "method": {"name": "the phonons' Boltzmann equation with three-phonon, four-phonon and isotope scattering, and wave-like tunnelling between branches, on forces from r²SCAN+rVV10", "program": "The DFT code, phono3py 4.13 and FourPhonon 1.3, with our own scripts for the force constants", "known_error": "In our test of r²SCAN near 300 K on 44 crystals that are bonded in three dimensions, it lay typically 13% above single crystals' measured values and 50% above polycrystals', and one in ten was off by a factor of 2."}, "notes": ["Sr and Ca are ordered here on sites with like surroundings, over which a real sample may mix them at random. The conductivity is the ordered model's. Scattering by disorder is left out, so the disordered alloy's may be several times lower, above all where it mixes unlike masses.", "The conductivity is a mean over directions, for the perfect lattice as it is at 0 K, whether or not that survives to this temperature.", "The force constants were fitted to the forces in 84 randomly displaced supercells, with Born charges found by perturbation theory with r²SCAN.", "The strongest bonds set the cubic forces' share, which says little of a loosely held atom.", "The carriers' medians are weighted by the heat that each mode carries, and that of the free path needn't be the product of the other two. These medians follow whichever modes still carry the heat, so more scattering can raise them.", "Branches are counted from the lowest at each wavevector.", "The phonons' mesh has 441 wavevectors, and a listed mode's share of the heat is that of all its equivalent wavevectors together. The modes nearest Γ also stand for the longer waves that the mesh misses, so their shares, and those of the lowest frequencies, depend on the mesh.", "Tunnelling between branches is in the conductivity, and is left out of the shares of the heat and of the medians.", "This cell is nearly made up of copies of a smaller one, whose branches it folds together, so tunnelling's share isn't settled. In our test, on structures that a learned potential relaxed and with its forces, practically pure MgO, Si and AlN in cells of 16 to 64 atoms got 11 to 25% less conductivity than in their own cells, and up to 22% of it counted as tunnelling, against under 1%.", "An element's sites are numbered in the order in which the structure lists them.", "Wavevectors q are in the reciprocal axes of the conventional cell.", "The values leave out spin–orbit coupling.", "The remaining notes are on the crystal's structure and ground state.", "The gap in r²SCAN+rVV10 is typically 20 to 30% too narrow, by our tests.", "With spin–orbit coupling a gap in r²SCAN+rVV10 is usually too narrow, so it needn't be nearer the real one than the gap without."], "values": {"conductivity_W_per_m_K": 5.8, "conductivity_by_axis_W_per_m_K": {"a": 5.4, "b": 5.4, "c": 6.4}, "isotopically_pure_conductivity_W_per_m_K": 5.9, "conductivity_in_100_nm_grains_W_per_m_K": 3.7, "conductivity_by_axis_within_one_100_nm_grain_W_per_m_K": {"a": 3.7, "b": 3.7, "c": 3.8}, "frequency_below_which_heat_is_carried_in_100_nm_grains_cm-1": {"50%": 58, "90%": 98}, "percent_of_heat_by_the_lowest_three_branches_in_100_nm_grains": 42, "lattice_thermal_diffusivity_mm2_per_s": 4.8, "isochoric_heat_capacity_MJ_per_m3_K": 1.19, "heat_carriers": {"median_free_path_nm": 37, "median_speed_km_per_s": 1.9, "median_lifetime_ps": 19, "percent_of_heat_capacity_that_carries_half_the_heat": 3.4}, "frequency_below_which_heat_is_carried_cm-1": {"50%": 48, "90%": 92}, "percent_of_heat_by_frequency_cm-1": {"0 to 20": 13, "20 to 40": 24, "40 to 60": 30, "60 to 80": 16, "80 to 100": 11, "100 to 120": 3, "over 120": 2}, "percent_of_heat_by_branch": {"1": 27, "2": 16, "3": 15, "4": 6, "5": 6, "6": 3, "7 to 48": 28}, "modes_that_carry_the_most_heat": [{"branch": 2, "at": "q = (0, 1/7, 1/3)", "equivalent_wavevectors": 6, "frequency_cm-1": 15, "speed_km_per_s": 1.9, "lifetime_ps": 360, "percent_of_heat": 4.0}, {"branch": 1, "at": "q = (0, 1/7, 1/3)", "equivalent_wavevectors": 6, "frequency_cm-1": 15, "speed_km_per_s": 1.9, "lifetime_ps": 340, "percent_of_heat": 3.7}, {"branch": 1, "at": "q = (1/7, 1/7, 0)", "equivalent_wavevectors": 6, "frequency_cm-1": 21, "speed_km_per_s": 1.9, "lifetime_ps": 310, "percent_of_heat": 3.0}, {"branch": 3, "at": "q = (0, 0, 1/3)", "equivalent_wavevectors": 2, "frequency_cm-1": 19, "speed_km_per_s": 3.7, "lifetime_ps": 200, "percent_of_heat": 2.9}, {"branch": 1, "at": "q = (1/7, 2/7, 1/3)", "equivalent_wavevectors": 12, "frequency_cm-1": 32, "speed_km_per_s": 1.7, "lifetime_ps": 130, "percent_of_heat": 1.6}, {"branch": 1, "at": "q = (1/7, 0, 2/3)", "equivalent_wavevectors": 6, "frequency_cm-1": 23, "speed_km_per_s": 2.0, "lifetime_ps": 150, "percent_of_heat": 1.3}, {"branch": 1, "at": "q = (1/7, 1/7, 1)", "equivalent_wavevectors": 12, "frequency_cm-1": 35, "speed_km_per_s": 1.7, "lifetime_ps": 94, "percent_of_heat": 1.2}, {"branch": 3, "at": "q = (1/7, 0, 1/3)", "equivalent_wavevectors": 6, "frequency_cm-1": 30, "speed_km_per_s": 3.8, "lifetime_ps": 26, "percent_of_heat": 1.1}], "heat_capacity_weighted_anharmonic_linewidth_percent_of_frequency": 1.3, "cubic_forces_at_classical_thermal_displacements_percent_of_harmonic": 20, "four_phonon_percent_of_heat_carrying_phonons_scattering": 9, "tunnelling_percent_of_conductivity": null}, "structure": {"cell": {"a": 9.147, "c": 22.417}, "sites": [["Sr", "9d", 0.5, 0, 0.5], ["Ca", "3a", 0, 0, 0], ["Ca", "3b", 0, 0, 0.5], ["Ca", "9e", 0.5, 0, 0], ["Te", "6c", 0, 0, 0.2543], ["Te", "18h", 0.1638, 0.8362, 0.5862]], "relaxed_in": "r²SCAN+rVV10", "starting_structure": "a calculated one from the Alexandria database"}, "ground_state": {"method": "r²SCAN+rVV10", "program": "dft", "energy_above_hull_meV_per_atom": 9, "magnetic_order": "none"}, "notes_on_the_results": {"notes": ["The conductivity would be 10% higher without four-phonon scattering, and 1% lower in the relaxation-time approximation.", "Our own correction for the longest sound waves, which phono3py's mesh samples poorly, gives 7% of the conductivity.", "The grains' walls are taken to scatter every phonon. The conductivity in grains includes 0.31 W/(m K) of tunnelling, which was calculated again with the walls' scattering added to the modes' widths. The values by axis within one grain include tunnelling.", "Tunnelling isn't calculated again for the mean values without four-phonon scattering and with one isotope of each element, but is held at 0.31 W/(m K).", "By the fitted force constants, the lowest optical mode at Γ is 53 cm⁻¹, moving the atoms mostly perpendicular to c, with 65% of its kinetic energy on Te (65% on Te2) and 27% on Sr; and the lowest mode of the waves that double the cell, at q = (0, 1/2, 1), is 41 cm⁻¹, moving the atoms mostly perpendicular to c, with 66% of its kinetic energy on Te (34% on Te1 and 33% on Te2) and 24% on Sr. A mode can be low because its atoms are heavy, so these shares needn't show which atom is held most loosely.", "A separate calculation of its harmonic spectrum, by frozen waves, found no imaginary mode at its own wavevectors."]}, "run_times": {"this_property": ["Drawing of randomly displaced supercells: 1 s on 4 vCPUs (AMD EPYC).", "r²SCAN+rVV10 single point, 88 runs: from 11 s (48 atoms, 4 k-points) to 67 s (80 atoms, 9 k-points) on 16 vCPUs (AMD EPYC), summing to 32 min.", "r²SCAN DFPT permittivity and Born charges with their ground state (16 atoms, 3×3×3 k-mesh, further k-points of its own for the field's response): 47 s on 16 vCPUs (AMD EPYC).", "phono3py and FourPhonon, phonon Boltzmann transport with three-phonon scattering and randomly sampled four-phonon processes, after a fit of force constants to given forces (16 atoms, 441 three-phonon q-points): 2.4 min on 16 vCPUs (AMD EPYC).", "Together these used 9.5 vCPU-hours."]}}